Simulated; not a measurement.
{"formula": "LaAg3", "space_group": "Cmcm", "property": "phonon-limited electrical resistivity", "method": {"name": "An attempt at harmonic phonons and their coupling to the electrons by linear response in r²SCAN, without spin–orbit coupling", "program": "dft", "known_error": "In our tests, several metals that have been made had an imaginary phonon in PBEsol, and of the 48 that didn't, three had one in r²SCAN."}, "structure": {"cell": {"a": 4.608, "b": 10.595, "c": 7.4}, "sites": [["La", "4c", 0, 0.0844, 0.25], ["Ag", "4c", 0, 0.7917, 0.25], ["Ag", "8f", 0, 0.3726, 0.0574]], "relaxed_in": "r²SCAN", "starting_structure": "a calculated one from the Open Quantum Materials Database"}, "values": {"resistivity_300K_microohm_cm": null}, "ground_state": {"method": "r²SCAN", "program": "dft", "energy_above_hull_meV_per_atom": 7, "magnetic_order": "none"}, "notes_on_the_results": {"notes": ["No value is given. In r²SCAN it has an imaginary harmonic phonon, of 2.3i meV at q = (0.33, 1, 0) in the reciprocal axes of the cell that is given. The crystal may distort, or be held by its atoms' own motion, or the functional may be wrong. A mode this small can also come from too few k-points. In that phonon, Ag has 82% of the atoms' mean square displacement and La 18%. That displacement is 51% along c, 35% along b and 14% along a. Of the mean square motion between Ag and its nearest neighbours (Ag and La), 1% is along the bonds and the rest across them. The interpolated phonons have a larger imaginary one, of 2.8i meV, which may be a real instability or the interpolation's fault."]}, "run_times": {"this_property": ["r²SCAN single point, 2 runs (8 atoms): 10 s (75 k-points) and 57 s (540 k-points) on 4 vCPUs (Intel Xeon).", "r²SCAN relaxation (8 atoms, 240 k-points, 2 steps): 10 s on 16 vCPUs (Intel Xeon).", "r²SCAN DFPT electron–phonon coupling with its ground state, Boltzmann resistivity and Eliashberg equations, completed despite an imaginary phonon (8 atoms, 324 k-points, 12-point q-mesh, 6,144-point fine k- and q-mesh): 71 min on 60 vCPUs (Intel Xeon).", "Together these used 71 vCPU-hours."]}}